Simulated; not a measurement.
{"formula": "MgTi4Zn5", "space_group": "P4/mmm", "property": "optical response and colour of a metal", "method": {"name": "r²SCAN", "program": "dft", "known_error": "In our tests on 21 metals, its reflectance near 633 nm missed the measured one by 4 percentage points in the median, but by 19 to 28 in copper, TiN and AuAl₂, and in an earlier test by 38 in VN."}, "notes": ["The spectrum is that of independent particles, without local fields or spin–orbit coupling. The free electrons' damping isn't calculated, but taken as 0.1 eV. The transitions between bands are smeared by 0.1 eV, and their lifetimes, which would smooth peaks and dips, are left out.", "A reflectance is a flat surface's at normal incidence, and the colour is that of its mirror reflection in daylight. They and ε are means over polarisations. The film is free-standing and has that mean ε, and the sunlight is AM1.5G. The sphere is far smaller than the wavelength, and a value for a range is a mean over photon energy. The dip is the lowest clear local minimum from 390 to 750 nm, and its place is only rough.", "These are the figures of the magnetic order that is given, and can change much with that order. The plasma energy and colour can be far off if the moments are false.", "The lowest plasmon is taken as the first energy at which ε₁ rises through zero with an ε₂ under 2, or under 5 if that zero is sharp. The strongest peak of energy loss can lie far higher. Over 8 eV ε₁ often grazes zero, so the plasmon can be many eV wide, and another zero could have counted. Its energy hasn't been tested against measurement.", "The remaining notes are on the crystal's structure and ground state.", "r²SCAN can give a metal moments that are too large, or that the real one lacks, and can choose the wrong order."], "caution": "The crystal's structure or ground state is in some doubt; see the notes after the results.", "structure": {"cell": {"a": 2.861, "c": 19.112}, "sites": [["Mg", "1a", 0, 0, 0], ["Ti", "2g", 0, 0, 0.2015], ["Ti", "2g", 0, 0, 0.4008], ["Zn", "1d", 0.5, 0.5, 0.5], ["Zn", "2h", 0.5, 0.5, 0.1032], ["Zn", "2h", 0.5, 0.5, 0.3011]], "relaxed_in": "r²SCAN", "starting_structure": "a calculated one from the Alexandria database"}, "values": {"unscreened_plasma_energy_of_free_electrons_eV": 4.18, "least_unscreened_plasma_energy_over_polarisations_eV": 2.43, "polarisation_of_plasmon_and_onset": "across c", "lowest_plasmon_eV": 14.59, "interband_onset_eV": null, "reflectance_percent": {"450 nm": 56, "550 nm": 51, "633 nm": 54, "650 nm": 55}, "permittivity_at_633_nm": {"ε1": -0.18, "ε2": 20}, "dip_in_reflectance": {"wavelength_nm": 560, "reflectance_percent": 51}, "interband_ε2": {"0.5 eV": 42, "0.75 eV": 26, "1 eV": 30, "1.25 eV": 29, "1.5 eV": 26, "2 eV": 19, "3 eV": 16, "5 eV": 6.9}, "plasmonic_quality_−ε1/ε2_at_633_nm": 0.01, "colour_CIELAB": {"L*": 77, "a*": 2, "b*": -4, "C*": 4}, "sunlight_absorbed_by_an_opaque_piece_percent": 42, "daylight_through_a_10_nm_film_percent": 23, "width_of_hyperbolic_range_eV": 0.0, "absorption_of_a_small_sphere_in_water_um2_per_um3": {"400 to 700 nm": 13, "700 to 1350 nm": 5.2}, "mean_interband_ε2_from_800_to_2500_nm": 29}, "ground_state": {"method": "r²SCAN", "program": "dft", "energy_above_hull_meV_per_atom": 22, "magnetic_order": "antiferromagnetic", "kind_of_order_is_decided_in_this_method": false}, "notes_on_the_results": {"notes": ["The free electrons' plasma energy is 4.18 eV (4.8 across c and 2.4 along c). The plasmon is given for light polarised across c, where the crystal conducts best. That polarisation's ε₁ first rises through zero at 1.14 eV, but with an ε₂ of 25 that is too damped to count as a plasmon. The lowest zero that is sharp, or has little loss, is the plasmon at 14.59 eV. By axis, the lowest plasmons are: none under 8 eV (a zero at 1.14 eV is too damped) across c and 5.73 eV (a zero at 0.73 eV is too damped) along c.", "Up to 8 eV, the mean ε₂ of the transitions between bands has a local peak of 8.2 at 6.3 eV. For light polarised across c, the ε₂ of the transitions between bands is already over 1 at 0.3 eV, the lowest energy that is looked at, so no onset is given. A clear window, in which it stays under 1 just above the plasmon, is looked for only where the plasmon lies under 5 eV.", "At 633 nm, by axis, ε is 1.1 + 20i across c and −2.7 + 20i along c. Depending on the polarisation, it reflects 53% across c and 56% along c, a contrast of 4 points by the unrounded values.", "The absorption of a small sphere of it in water has no strong, clear peak between 0.5 and 5 eV, but rises to 70 μm² per μm³ by 5 eV. The sphere's plasmon needs ε₁ near −3.5 and a small ε₂.", "From 1.43 eV to 2.17 eV, ε₁ is negative for one polarisation and positive for another, and that is the widest of several such stretches. But to count as hyperbolic it has to be larger in size than ε₂ in both, and no such range is 0.05 eV wide. Within that stretch it comes nearest at 2.06 eV, where ε is 1.5 + 19i across c and −1.6 + 19i along c.", "The remaining notes are on the crystal's structure and ground state.", "The crystal's relaxation moved far from the starting structure.", "The magnetic order is undecided, since the lowest states are too close to rank with confidence."]}, "run_times": {"this_property": ["r²SCAN single point with independent-particle optics (10 atoms, 576 k-points, 288-point k-mesh for the optics, 129 bands, k·p interpolation between the k-points, spin-polarised): 51 s on 16 vCPUs (AMD EPYC)."]}}